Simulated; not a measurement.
{"formula": "Ca6NbO8", "space_group": "Fm-3m", "property": "surface energy and band edges", "of": {"face": "(1 1 0)", "termination": "half a plane of Ca, with 2 O at 0.18 Å beneath it as cut"}, "method": {"name": "r²SCAN on a slab, with HSE06 for the band edges that are marked so", "program": "dft", "known_error": "Magnets with a gap are untested, and on ten faces of other crystals ionisation energies were on average 0.8 eV too low in r²SCAN and 0.4 eV off in HSE06, and up to 1.7 and 1.1 too low."}, "notes": ["The slab was started in the crystal's magnetic order, and no other was tried at the face.", "The band edges given are the crystal's own.", "The surface stress is rough: in our test on one face of a metal, it went from 0.8 to 1.9 N/m with the mesh and the thickness.", "The moments are sizes, for each element's outermost atoms, however deep those lie. Each is within a sphere whose radius is about 0.4 of its atom's shortest bond, so a change in that bond at the face changes the value by that alone.", "The cut leaves half of one plane on each side, and a face that ends in a whole plane can have very different values.", "The cut breaks 25.2 Ca–O (2.37 to 2.41 Å) bonds per nm², for the two new faces together.", "The slab's atoms weren't shaken in DFT, so any distortion that orders the orbitals at the face may have been missed. In our tests with a U on six faces whose ions have a choice of orbitals, shaking lowered two surface energies, by 12 and 23%.", "The slab is bare and stoichiometric. A learned potential (PET-OMat) chose its cut and starting positions, from which r²SCAN relaxed it, with its middle held. A reconstruction may have been missed.", "The remaining notes are on the crystal's structure and ground state.", "r²SCAN can choose the wrong magnetic order, or give one to a crystal that really has none."], "caution": "Some of these results are doubtful; see the notes after them.", "structure": {"cell": {"a": 9.494}, "sites": [["Ca", "24d", 0, 0.25, 0.25], ["Nb", "4a", 0, 0, 0], ["O", "8c", 0.25, 0.25, 0.25], ["O", "24e", 0.2199, 0, 0]], "relaxed_in": "r²SCAN", "starting_structure": "a calculated one from the Alexandria database", "slab": {"atoms": 90, "thickness_A": 20.2, "surface_cell": {"a": 6.73, "b": 9.44, "gamma": 90.0}}}, "values": {"surface_energy_J_per_m2": 1.05, "ionisation_energy_eV": 2.75, "electron_affinity_eV": 2.64, "ionisation_energy_hse06_eV": 3.66, "electron_affinity_hse06_eV": 2.37, "work_function_eV": 2.76, "gap_at_face_eV": 0.0, "tensile_surface_stress_averaged_over_directions_N_per_m": 0.1, "outer_atoms_move_out_from_slab_middle_A": {"Ca": -0.17}, "moment_within_spheres_of_topmost_atoms_μB": {"Nb": 0.0}, "their_moment_within_spheres_in_the_crystal_μB": {"Nb": 0.43}}, "ground_state": {"method": "r²SCAN", "program": "dft", "energy_above_hull_meV_per_atom": 53, "magnetic_order": "antiferromagnetic"}, "notes_on_the_results": {"notes": ["Those differ slightly, which adds to the error of any difference between the runs, and can by itself fail a check.", "The surface energy isn't converged with thickness, or else the two slabs' spins or orbitals are in different states: a thinner slab gives 0.92 J/m².", "The slab has no gap. That may be because its faces have states of their own, but also because its d or f electrons have filled other orbitals than in the crystal, so all its values are doubtful.", "HSE06 was run on a mesh that is coarse for a slab with no gap, so its band edges are less sure.", "The surface stress isn't converged with thickness: a thinner slab gives -0.3 N/m.", "The remaining notes are on the crystal's structure and ground state.", "In its magnetic order, a distortion strains the crystal by up to 0.6% and shifts atoms by up to 0.06 Å, which is averaged out in the structure that is given.", "Without a U, the gap in r²SCAN of a compound with moments on an open d shell can be several times too narrow."]}, "run_times": {"this_property": ["The learned potential PET-OMat, first guess at the structure, which DFT may not use (30 atoms): 6 s on 4 vCPUs (AMD EPYC).", "The learned potential PET-OMat, screening and relaxations of candidate slabs, 4 runs: from 51 s (at most 96 atoms, 1 face) to 4.2 min (at most 200 atoms, 2 faces) on 16 vCPUs (AMD EPYC), summing to 8.2 min.", "r²SCAN single point, 5 runs (spin-polarised, cell with vacuum): from 2.0 min (60 atoms, 9 k-points) to 48 min (90 atoms, 81 k-points) on 16 vCPUs (AMD EPYC), summing to 1.8 h.", "r²SCAN single point, 11 runs (spin-polarised): from 11 s (30 atoms, 75 k-points) to 19 min (90 atoms, 54 k-points, cell with vacuum) on 16 vCPUs (AMD EPYC), summing to 34 min.", "r²SCAN single point, 2 runs (30 atoms): 15 s (75 k-points) and 38 s (105 k-points) on 4 vCPUs (AMD EPYC).", "r²SCAN relaxation in a fixed cell, 3 runs (spin-polarised, cell with vacuum): from 17 min (60 atoms, 16 k-points, 9 steps) to 75 min (90 atoms, 36 k-points, 6 steps) on 16 vCPUs (AMD EPYC), summing to 1.9 h.", "HSE06 single point with band energies (30 atoms, 3×3×3 k-mesh, bands at 1 k-point, spin-polarised): 36 s on 16 vCPUs (AMD EPYC).", "r²SCAN single point with band energies (30 atoms, 3×3×3 k-mesh, bands at 1 k-point, spin-polarised): 19 s on 4 vCPUs (AMD EPYC).", "r²SCAN single point with band energies, 2 runs (spin-polarised): 9 s (30 atoms, 75 k-points, bands at 1 k-point) and 5.0 min (90 atoms, 15 k-points, bands at 17 k-points, cell with vacuum) on 16 vCPUs (AMD EPYC).", "HSE06 single point (60 atoms, 9 k-points, spin-polarised, cell with vacuum): 1.8 h on 16 vCPUs (AMD EPYC).", "r²SCAN relaxation in a fixed cell, 7 runs (spin-polarised, cell with vacuum): from 1.9 min (60 atoms, 8 k-points, 6 steps) to 13 min (90 atoms, 12 k-points, 10 steps) on 16 vCPUs (AMD EPYC), summing to 36 min.", "HSE06 single point, 2 runs (60 atoms, spin-polarised, cell with vacuum): 5.6 min (6 k-points) and 14 min (9 k-points) on 16 vCPUs (AMD EPYC).", "Together these used 116 vCPU-hours.", "These runs were for 3 cuts of its faces together."]}}